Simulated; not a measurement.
{"formula": "Pa2PI2", "space_group": "P-3m1", "property": "band gap", "method": {"name": "HSE06, without phonons or spin–orbit coupling", "program": "dft", "known_error": "In our tests HSE06 left no gap in two magnets that are measured to have one of about 1 eV or more."}, "notes": ["The calculation keeps the crystal's symmetry, so it could miss a gap that needs orbitals or charges to order, or atoms to pair.", "The remaining notes are on the crystal's structure and ground state.", "Few compounds of Pa have been made, so a missing competing phase is likelier than usual.", "A partly filled 5f shell has several states in r²SCAN, and a calculation can end in one that is up to 0.1 eV per atom above the lowest, with another gap and another ranking of the magnetic orders. In our tests, r²SCAN's volumes for metals with moments on uranium, plutonium or americium ran from 6% too small to 15% too large.", "The ground state's moments on protactinium are the spins alone, without the orbital moments that spin–orbit coupling brings. The real moments on protactinium, and their order, may be quite different, and in many such metals they vanish.", "Without a U, r²SCAN+rVV10 can turn an insulating oxide or halide with moments into a metal."], "caution": "Some of these results are doubtful; see the notes after them.", "values": {"band_gap_eV": 0.0, "sizes_of_the_largest_moments_within_atomic_spheres_μB": {"Pa": 0.89}}, "structure": {"cell": {"a": 4.077, "c": 10.517}, "sites": [["Pa", "2d", "1/3", "2/3", 0.1313], ["P", "1a", 0, 0, 0], ["I", "2d", "1/3", "2/3", 0.6648]], "relaxed_in": "r²SCAN+rVV10", "starting_structure": "a calculated one from the Open Quantum Materials Database"}, "ground_state": {"method": "r²SCAN+rVV10", "program": "dft", "energy_above_hull_meV_per_atom": 5, "band_gap_eV": 0.0, "magnetic_order": "ferromagnetic", "kind_of_order_is_decided_in_this_method": false}, "notes_on_the_results": {"notes": ["Neither spin has a gap at the Fermi level in HSE06.", "HSE06's state is the lower of two that were found with the d or f orbitals filled differently, by 46 meV per atom.", "HSE06's run for the gap ends with other moments than the ground state's: the net moment per formula unit goes from 1.09 to 2.32 μB.", "The remaining notes are on the crystal's structure and ground state.", "The magnetic order is undecided, since the lowest states are too close to rank with confidence. DFT often gives a metal weak moments that the real one lacks, so this one's may not be real.", "Spin–orbit coupling, which is left out, splits the 5f bands of protactinium, and DFT can miss strong correlation in them, so the real states at the Fermi level may be quite different."]}, "run_times": {"this_property": ["HSE06 single point with band energies, 2 runs (5 atoms, 144 k-points, bands at 8 k-points, spin-polarised): 2.3 to 6.2 min each on 16 vCPUs.", "PBEsol+U single point, 3 runs (5 atoms, 36 k-points, spin-polarised): 10 to 14 s each on 4 vCPUs (Intel Xeon), summing to 34 s.", "PBEsol+U search for the lowest filling of the orbitals (5 atoms, 36 k-points, spin-polarised, light settings): 54 s on 4 vCPUs (Intel Xeon).", "Together these used 2.4 vCPU-hours."]}}